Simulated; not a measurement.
{"formula": "Sr4PbTe5", "space_group": "I4/mmm", "property": "band gap under pressure", "method": {"name": "r²SCAN+rVV10, from cells of slightly less and more volume with the shape and atoms relaxed, at 0 K", "program": "dft", "known_error": "In our tests of r²SCAN on nine mostly stiff crystals without moments, the gap's dE/d ln V was on average 1.0 eV from the measured one and its dE/dP 7 meV per GPa, though a soft crystal's error per GPa can be many times that."}, "notes": ["The slopes leave out spin–orbit coupling, which can change them.", "The remaining notes are on the crystal's structure and ground state.", "Without spin–orbit coupling, the gap in r²SCAN+rVV10 of a compound of Pb, Bi or Po can be far wider than the real one, as it is in PbTe and Bi₂Te₃.", "With spin–orbit coupling a gap in r²SCAN+rVV10 is usually too narrow, so it needn't be nearer the real one than the gap without."], "caution": "Some of these results are doubtful; see the notes after them.", "structure": {"cell": {"a": 4.688, "c": 33.226}, "sites": [["Sr", "4e", 0, 0, 0.1998], ["Sr", "4e", 0, 0, 0.4008], ["Pb", "2a", 0, 0, 0], ["Te", "2b", 0, 0, 0.5], ["Te", "4e", 0, 0, 0.0989], ["Te", "4e", 0, 0, 0.3002]], "relaxed_in": "r²SCAN+rVV10", "starting_structure": "a calculated one from the Alexandria database"}, "values": {"gap_slope_with_pressure_meV_per_GPa": -19.0, "gap_slope_with_log_volume_eV": 0.72, "least_direct_gap_slope_with_log_volume_eV": 0.72, "hydrostatic_bulk_modulus_GPa": 38.0}, "ground_state": {"method": "r²SCAN+rVV10", "program": "dft", "energy_above_hull_meV_per_atom": 7, "band_gap_eV": 1.69, "band_gap_with_spin_orbit_eV": 1.0, "magnetic_order": "none"}, "notes_on_the_results": {"notes": ["With 2% less and more volume (steps of 0.02 in ln V), and the shape and atoms relaxed, the pressure changes by +0.79 and −0.73 GPa, which is a bulk modulus of 38.0 GPa. Each 1% of volume changes a by 0.33% and c by 0.34%.", "The r²SCAN+rVV10 gap changes by −16 meV when squeezed and by +13 meV when stretched, so dE/d ln V is 0.72 eV and dE/dP is −19.0 meV per GPa.", "The gap stays direct, so the least direct gap has nearly the same slope.", "A slope of under 1 eV in the volume is within the method's error, so even its sign is unsure."]}, "run_times": {"this_property": ["r²SCAN+rVV10 relaxation in a fixed cell, 5 runs (10 atoms, 128 k-points): from 7 s (1 step) to 17 s (4 steps) on 16 vCPUs (Intel Xeon), summing to 60 s.", "r²SCAN+rVV10 single point with band energies, 3 runs (10 atoms, 25 k-points, bands at 25 k-points): 22 s each on 4 vCPUs (Intel Xeon), summing to 66 s.", "Together these used 20 vCPU-minutes."]}}